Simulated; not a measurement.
{"formula": "Mg8ZnN6", "space_group": "P6_3/mcm", "property": "large polarons", "method": {"name": "r²SCAN, by Fröhlich's model and Feynman's solution of it, from the band masses, the Born charges and the vibrations at Γ", "program": "dft", "known_error": "In our tests on six simple semiconductors and halides, the electrons' coupling lay within 20% of the value that follows from measurements in five (listed by Devreese, arXiv:cond-mat/0004497) and was half of it in CuCl (whose measured phonon we took from memory), and holes, edges of d or f bands and compounds of Pb, Bi or Po weren't tested."}, "notes": ["Masses are in electron masses, at the polar phonons' energy from each band edge, and α is the Fröhlich coupling. The model leaves out short-range forces, which can trap a carrier whatever its α.", "The remaining notes are on the crystal's structure and ground state.", "The gap in r²SCAN is typically 20 to 30% too narrow, by our tests."], "caution": "Some of these results are doubtful; see the notes after them.", "values": {"electron_frohlich_coupling": 0.779, "electron_polaron_binding_meV": 49, "electron_polaron_mass_m_e": 0.23, "hole_frohlich_coupling": null, "hole_polaron_binding_meV": null, "hole_polaron_mass_m_e": null, "mean_longitudinal_polar_phonon_meV": 62}, "structure": {"cell": {"a": 5.941, "c": 12.168}, "sites": [["Mg", "4c", "1/3", "2/3", 0.25], ["Mg", "12k", 0.3288, 0, 0.0796], ["Zn", "2a", 0, 0, 0.25], ["N", "2b", 0, 0, 0], ["N", "4d", "1/3", "2/3", 0], ["N", "6g", 0.3304, 0, 0.25]], "relaxed_in": "r²SCAN", "starting_structure": "a calculated one from the Alexandria database"}, "ground_state": {"method": "r²SCAN", "program": "dft", "energy_above_hull_meV_per_atom": 51, "magnetic_order": "none"}, "notes_on_the_results": {"notes": ["ε∞ is 5.18 and ε₀ is 13.6, and 1/ε∞ − 1/ε₀, as a mean over directions, is 0.116. The longitudinal polar modes that screen most lie between 26 and 89 meV. One mean stands for them only roughly.", "Electrons, at Γ: the conductivity mass is 0.20, and α uses ⟨√m⟩² = 0.20. Summed over the polar modes, α is 0.78, and with a mean phonon of 62 meV the length √(ħ/2mω) is 17.7 Å. The polaron is bound by 49.2 meV, and its mass is 0.23.", "Holes, at Γ: by our interpolation, one of their bands is flat, or curves the other way, in some direction, so no mass is given, and the model isn't applied.", "Each band within 0.12 eV of an edge is calculated out to 0.4 Å⁻¹ from it, and interpolated smoothly between the calculated directions. The conductivity mass is from the carriers' mean squared speed in those bands, by Boltzmann's weights. Their kT is set to two fifths of the phonons' energy, so that a parabolic band's current would be carried at that energy.", "For the coupling and the range of masses, a band is taken as a parabola in each direction, which understates α and the polaron's mass where it flattens further out. Where it doesn't reach the phonons' energy, the parabola is fitted where it comes nearest to that, and is rough. In the coupling, a split-off band counts by its Boltzmann factor at 300 K, or is left out if it's over 0.04 eV away and flat in some direction. A polaron's mass is the conductivity mass times the factor that Feynman's whole solution gives for the ellipsoid that best fits its band.", "The lowest vibration at Γ, at 8i cm⁻¹, is too near zero to tell whether the crystal would distort."]}, "run_times": {"this_property": ["r²SCAN DFPT Γ-point phonons, permittivity and Born charges with their ground state (30 atoms, 75 k-points, further k-points of its own for the field's response): 7 s on one H100 GPU.", "r²SCAN single point with band energies (30 atoms, 32 k-points, bands at 42 k-points): 11 s on 16 vCPUs (AMD EPYC).", "r²SCAN single point with band energies (30 atoms, 32 k-points, bands at 169 k-points): 1.8 min on 4 vCPUs (Intel Xeon).", "Together these used 10 vCPU-minutes and 7 s of an H100."]}}